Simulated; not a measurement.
{"formula": "CsSbO(OH)4", "space_group": "P-1", "property": "Mössbauer parameters", "of": {"nucleus": "121Sb"}, "method": {"name": "r²SCAN", "program": "dft", "known_error": "In our tests its isomer shifts missed 16 measured ones by 0.5 mm/s on average, and its quadrupole couplings missed 83 measured ones of various elements, three of them Sb's, by 10% in the median."}, "notes": ["The parameters are for atoms at rest. Velocities are for the γ ray of 37.13 keV. The coupling is eQVzz, for the ground level's tabulated quadrupole moment Q of −543 mb (Stone, IAEA, INDC(NDS)-0833, 2021).", "The isomer shift is against InSb, from the density at the nucleus by a straight line that is fitted to the measured shifts of 16 sites. In our tests that line put InSb itself at +0.47 mm/s, and not at zero. How well it ranks similar crystals hasn't been tested.", "Spin–orbit coupling is left out, which can move the gradients at and beside Sb. In our tests it moved some heavy elements' by next to nothing, and Bi's in Bi₂Se₃ by over half.", "Where the asymmetry is near 1, the signs and Vzz's axis say little.", "The remaining notes are on the crystal's structure and ground state.", "The gap in r²SCAN is typically 20 to 30% too narrow, by our tests."], "structure": {"cell": {"a": 6.514, "b": 6.559, "c": 7.506, "alpha": 90.54, "beta": 109.49, "gamma": 112.58}, "sites": [["Cs", "2i", 0.1684, 0.0159, 0.2868], ["Sb", "2i", 0.4603, 0.6332, 0.1423], ["O", "2i", 0.2212, 0.5579, 0.2667], ["O", "2i", 0.2477, 0.7308, 0.9358], ["O", "2i", 0.3158, 0.3251, 0.9959], ["O", "2i", 0.3321, 0.4541, 0.6331], ["O", "2i", 0.3679, 0.0573, 0.7222], ["H", "2i", 0.0833, 0.6171, 0.8752], ["H", "2i", 0.2792, 0.5216, 0.3956], ["H", "2i", 0.2733, 0.5435, 0.6886], ["H", "2i", 0.3399, 0.9484, 0.8103]], "relaxed_in": "r²SCAN", "starting_structure": "a calculated one from the Materials Project"}, "values": {"sites": {"Sb": {"isomer_shift_mm_per_s": 8.15, "quadrupole_coupling_mm_per_s": -2.27, "Vzz_1e21_V_per_m2": 5.17, "asymmetry": 0.87, "Vzz_axis": "towards a neighbouring O"}}}, "ground_state": {"method": "r²SCAN", "program": "dft", "energy_above_hull_meV_per_atom": 0, "magnetic_order": "none"}, "notes_on_the_results": {"notes": ["By Löwdin's projections, Sb's valence shell holds 0.98 s and 1.74 p electrons, of which the p orbital along the axis of Vzz holds 0.58 electrons, and the two across it 0.58 each on average. These counts move charge from anions to cations, so they compare only between sites with like neighbours, and to about 0.03 electron. In our tests an imbalance of under 0.2 electron followed the gradient poorly. In a few test crystals an s electron was worth about −19 mm/s of shift, and a p electron +1."]}, "run_times": {"this_property": ["r²SCAN single point with electric field gradients (22 atoms, 168 k-points): 14 s on 16 vCPUs (AMD EPYC).", "r²SCAN single point (22 atoms, 168 k-points): 16 s on 16 vCPUs (AMD EPYC).", "Together these used 8.0 vCPU-minutes."]}}